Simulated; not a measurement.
{"formula": "Mn2Si2O7", "space_group": "C2/m", "property": "effective masses", "method": {"name": "r²SCAN+U without spin–orbit coupling or phonons, as the bare bands' conductivity masses, averaged over each edge's carriers at 300 K", "program": "The DFT code and BoltzTraP2 26.3.1"}, "notes": ["A carrier's mass is the harmonic mean over directions.", "The distance to the next band is the least at one k-point, among the states within 0.1 eV of the edge.", "The moments are held in their order, which a real crystal may have lost at 300 K. Another order, even of nearly the same energy, can halve or double a heavy mass.", "These masses can depend strongly on the U, and with the same U two codes differed by a quarter in one of our tests. Real carriers in such a crystal may hop as small polarons, which are left out.", "Coordinates of k are in the reciprocal axes of the conventional cell.", "The remaining notes are on the crystal's structure and ground state.", "In our tests on oxides, the gap in r²SCAN with a U missed measured ones by 0.5 eV on average, and was about as often too wide as too narrow.", "r²SCAN+U can choose the wrong magnetic order, or give one to a crystal that really has none."], "caution": "Some of these results are doubtful; see the notes after them.", "values": {"electron_mass_mₑ": 1.4, "electron_masses_by_direction_mₑ": {"at 8° from [10−1]": 8.5, "across that direction": 1.0}, "electron_density_of_states_mass_mₑ": 1.9, "effective_density_of_conduction_states_at_300_K_per_cm3": 6.6e+19, "conduction_bottom_at": "zone-boundary point k = (1, 0, −0.5)", "distance_to_the_next_conduction_band_of_its_spin_eV": 2.45, "hole_mass_mₑ": 4.5, "hole_masses_by_direction_mₑ": {"along b": 3.3, "at 8° from a": 4.1, "at 8° from the normal to the ab plane": 8.0}, "hole_density_of_states_mass_mₑ": 6.6, "effective_density_of_valence_states_at_300_K_per_cm3": 4.2e+20, "valence_top_at": "near k = (0.8, 0, −0.19)", "distance_to_the_next_valence_band_of_its_spin_eV": 0.11}, "structure": {"cell": {"a": 6.753, "b": 8.069, "c": 4.753, "beta": 109.55}, "sites": [["Mn", "4g", 0, 0.3133, 0], ["Si", "4i", 0.2042, 0, 0.4037], ["O", "2c", 0, 0, 0.5], ["O", "4i", 0.3983, 0, 0.7264], ["O", "8j", 0.2112, 0.1644, 0.2125]], "relaxed_in": "r²SCAN+U (U = 1.7 eV on Mn)", "starting_structure": "a calculated one from the Open Quantum Materials Database"}, "ground_state": {"method": "r²SCAN+U", "program": "dft", "energy_above_hull_meV_per_atom": 56, "magnetic_order": "antiferromagnetic"}, "notes_on_the_results": {"notes": ["The gap of these bands, 1.95 eV, is well under HSE06's, 3.47, but HSE06 can overstate the gaps of such compounds, so either may be the nearer.", "The remaining notes are on the crystal's structure and ground state.", "In rougher runs, whose k-points may differ, another magnetic order lies only 2.0 meV per Mn above the one that is given, and has a gap in r²SCAN+U that is about 0.6 eV narrower."], "on_the_method": {"known_error": "We have no test on magnets or on bands as narrow as its holes', whose masses depend strongly on the functional and the U, and whose real carriers often hop as small polarons."}}, "run_times": {"this_property": ["r²SCAN+U single point with band energies, 5 runs (11 atoms, 324 k-points, spin-polarised): from 18 s (bands at 140 k-points) to 35 s (bands at 320 k-points) on 16 vCPUs (AMD EPYC), summing to 2.2 min.", "BoltzTraP2, band interpolation and Boltzmann transport (11 atoms, 8 bands, 652 irreducible k-points): 20 s on 4 vCPUs (AMD EPYC).", "Together these used 36 vCPU-minutes."]}}